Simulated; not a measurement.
{"material": "AuGa on InGaAs₂(001)", "family": "metallic compounds on III–V and II–VI semiconductors", "design": {"semiconductor": "InGaAs2", "face": "(001)", "contact": "AuGa"}, "name": "AuGa on InGaAs₂(001)", "semiconductor": "InGaAs2", "semiconductor_face": "(001)", "contact": "AuGa", "contact_structure": "relaxed from COD 9008926", "contact_space_group": "Pnma", "spin": "none, so any magnetic order is left out", "terminating_element": null, "segregated_element": null, "method": "Periodic cells of alternating semiconductor and contact, each with two interfaces and its own orientation of the contact, which takes the strain. The learned potential PET-MAD chose each cell's endings and arrangement. Our DFT code then relaxed all but the semiconductor's middle in r²SCAN (PAW, 480 eV). A barrier joins r²SCAN's Fermi level to the bulk's HSE06 band edges through the electrostatic potential in that middle, with spin–orbit coupling in the valence edge. It and the interface energy are means of the cell's two interfaces. The interface energy is against the bulk semiconductor and the strained contact, whose strain energy is the learned potential's, at the chemical potentials given, which are in the middle of any range that is left free, and against the pure element for any added atoms. That with no reservoir has each cell at the potentials that favour it least, of those that the two crystals allow with the difference between the two mixed elements held as given. A relaxation has settled once its forces are under 0.12 eV/Å and the next step promises under 0.03 eV, or once they are under 0.35 eV/Å and two steps have gained under 0.03 eV.", "check_against_measurements": {"summary": "This method failed its comparison with measurements on such contacts. Against 47 published barriers of cleanly laid contacts on III–V crystals, nearly all pure metals and two on an antimony-covered face, it was 0.30 eV off (root mean square), and 0.19 eV too low on average. The difference between two contacts on one crystal was 0.22 eV off, which is worse than the 0.17 eV of predicting none, though the difference between two semiconductors under one metal did beat that. These compounds, the ordered alloys and interface energies are unchecked. So these values are this method's, and aren't known to be a real contact's.", "properties": {}}, "notes": ["arsenic's chemical potential is against its layers as r²SCAN relaxed them, which lie much further apart than in grey arsenic", "every interface is clean and at 0 K; the search lets the outer 3 to 4 Å of each crystal mix, which for a reactive metal can take up most or all of the contact, as that may be only 11 Å thick", "the search is short and can miss the lowest arrangement, and the barriers have no image lowering or band bending", "the k-mesh is shifted to leave out the zone's centre, so states at a band's very edge aren't sampled; a negative barrier means that the Fermi level lies in the band, and its size is rough", "VASP supplied the band edges' small steps from the k-mesh to the true extrema, and the spin–orbit shift", "the two mixed elements' chemical potentials differ as the energies of formation of InAs and GaAs do, or as nearly as the contact allows", "InGaAs₂ is an ordered crystal, which stands for the alloy with equal parts"], "caution": "Some of these results are doubtful; see the notes after them.", "electron_barrier_eV": 0.03, "hole_barrier_eV": 0.49, "hse06_band_gap_eV": 0.52, "interface_energy_J_per_m2": 0.59, "interface_energy_with_no_reservoir_J_per_m2": 0.61, "values_are": "means over the cells", "cells_without_a_result": 0, "barrier_standard_error_eV": 0.07, "barrier_standard_error_is": "from the 0.14 eV by which such a contact's cells usually scatter", "chemical_potentials_against_the_elements_eV": {"In": -0.15, "Ga": -0.28, "As": -0.57, "Au": -0.15}, "cells": [{"contact_face": "(001)", "contact_strains_percent": [-2.2, -5.2], "area_angstrom2": 103.5, "formula": "As48Au50Ga66In31", "electron_barrier_eV": 0.06, "hole_barrier_eV": 0.46, "interface_energy_J_per_m2": 0.53, "k_mesh": [4, 2, 1], "largest_force_eV_per_angstrom": 0.038, "relaxation_settled": true, "thickest_mixed_layer_angstrom": 0.0, "contact_atoms": 92, "contact_atoms_over_3.6_angstrom_from_the_semiconductors": 65, "structure_from_the_learned_potential": {"lattice_angstrom": [[4.154, 4.154, 0.0], [-12.462, 12.462, 0.0], [4.264, -4.347, 41.747]], "species": ["Ga", "Ga", "Ga", "Ga", "Ga", "Au", "Au", "Au", "Au", "Au", "Au", "Au", "Au", "Au", "Au", "Ga", "Ga", "In", "In", "In", "In", "In", "In", "As", "As", "As", "As", "As", "As", "Ga", "Ga", "Ga", "Ga", "Ga", "Ga", "As", "As", "As", "As", "As", "As", "In", "In", "In", "In", "In", "In", "As", "As", "As", "As", "As", "As", "Ga", "Ga", "Ga", "Ga", "Ga", "Ga", "As", "As", "As", "As", "As", "As", "In", "In", "In", "In", "In", "In", "As", "As", "As", "As", "As", "As", "Ga", "Ga", "Ga", "Ga", "Ga", "Ga", "As", "As", "As", "As", "As", "As", "In", "In", "In", "In", "In", "In", "As", "As", "As", "As", "As", "As", "Ga", "Ga", "Ga", "Ga", "Ga", "Ga", "As", "As", "As", "As", "As", "As", "In", "In", "In", "In", "In", "In", "In", "Au", "Au", "Au", "Au", "Au", "Au", "Au", "Au", "Au", "Ga", "Au", "Ga", "Ga", "Ga", "Ga", "Ga", "Ga", "Ga", "Ga", "Ga", "Au", "Au", "Au", "Au", "Au", "Au", "Au", "Au", "Au", "Au", "Ga", "Ga", "Ga", "Ga", "Ga", "Ga", "Ga", "Ga", "Ga", "Ga", "Au", "Au", "Au", "Au", "Au", "Au", "Au", "Au", "Au", "Au", "Ga", "Ga", "Ga", "Ga", "Ga", "Ga", "Ga", "Ga", "Ga", "Ga", "Au", "Au", "Au", "Au", "Au", "Au", "Au", "Au", "Au", "Au", "Ga", "Ga", "Ga", "Ga", "Ga"], "cartesian_positions_angstrom": [[-9.115, 10.026, -13.691], [-11.693, 12.337, -13.851], [-4.174, 5.021, -13.445], [2.224, 6.31, -13.817], [-2.954, 10.816, -13.386], [-7.439, 13.941, -12.859], [-0.282, 6.64, -12.941], [-4.895, 7.226, -12.317], [-5.32, 11.652, -12.908], [-7.081, 9.168, -12.379], [0.186, 1.968, -12.477], [-1.947, 4.201, -12.183], [-2.351, 8.547, -12.082], [-9.751, 12.161, -12.128], [2.774, 3.397, -12.593], [0.638, 4.518, -11.667], [-4.776, 9.622, -11.241], [-2.042, 6.34, -10.428], [-6.354, 14.507, -10.206], [-10.328, 14.181, -10.334], [-6.065, 6.201, -10.034], [-2.083, 2.31, -10.21], [-7.255, 11.635, -10.903], [-0.044, 6.283, -8.643], [-4.236, 10.339, -8.831], [0.042, 2.051, -8.687], [-8.398, 14.562, -8.593], [-3.956, 6.205, -8.567], [-8.298, 10.414, -8.73], [-8.297, 8.307, -7.385], [-8.347, 12.442, -7.274], [-4.125, 4.134, -7.207], [-4.127, 8.337, -7.322], [-0.047, 0.03, -7.253], [0.023, 4.166, -7.325], [-6.22, 12.46, -5.965], [-10.413, 12.458, -5.913], [-2.079, 8.325, -5.912], [-6.227, 8.299, -5.968], [2.05, 4.162, -5.909], [-2.029, 4.144, -5.911], [-6.231, 10.385, -4.323], [-10.385, 10.385, -4.323], [-2.077, 6.231, -4.323], [-6.231, 6.231, -4.323], [2.077, 2.077, -4.323], [-2.077, 2.077, -4.323], [-4.154, 10.385, -2.726], [-8.308, 10.385, -2.726], [0.0, 6.231, -2.726], [-4.154, 6.231, -2.726], [-8.308, 14.54, -2.726], [0.0, 2.077, -2.726], [-8.308, 8.308, -1.363], [-8.308, 12.462, -1.363], [-4.154, 4.154, -1.363], [-4.154, 8.308, -1.363], [0.0, 0.0, -1.363], [0.0, 4.154, -1.363], [-6.231, 12.462, 0.0], [-10.385, 12.462, 0.0], [-2.077, 8.308, 0.0], [-6.231, 8.308, 0.0], [2.077, 4.154, 0.0], [-2.077, 4.154, 0.0], [-6.231, 10.385, 1.597], [-10.385, 10.385, 1.597], [-2.077, 6.231, 1.597], [-6.231, 6.231, 1.597], [2.077, 2.077, 1.597], [-2.077, 2.077, 1.597], [-4.154, 10.385, 3.195], [-8.308, 10.385, 3.195], [0.0, 6.231, 3.195], [-4.154, 6.231, 3.195], [-8.308, 14.54, 3.195], [0.0, 2.077, 3.195], [-8.308, 8.308, 4.557], [-8.308, 12.462, 4.557], [-4.154, 4.154, 4.557], [-4.154, 8.308, 4.557], [0.0, 0.0, 4.557], [0.0, 4.154, 4.557], [-6.231, 12.471, 5.926], [-10.383, 12.445, 5.931], [-2.076, 8.308, 5.93], [-6.228, 8.312, 5.929], [2.076, 4.138, 5.924], [-2.082, 4.144, 5.92], [-6.216, 10.401, 7.517], [2.066, 6.218, 7.512], [-2.091, 6.22, 7.513], [2.074, 2.058, 7.524], [-6.226, 6.235, 7.525], [-6.246, 14.532, 7.552], [-0.014, 6.177, 9.107], [-8.287, 10.376, 9.123], [-0.014, 2.044, 9.113], [-8.332, 14.544, 9.153], [-4.144, 10.416, 9.137], [-4.154, 6.234, 9.135], [-8.334, 12.442, 10.477], [-0.015, 8.258, 10.435], [0.033, 4.094, 10.487], [-4.147, 8.34, 10.484], [-8.253, 8.336, 10.525], [4.103, 4.163, 10.531], [-2.092, 4.068, 11.789], [-6.226, 12.508, 11.82], [-10.415, 12.47, 11.86], [-2.059, 8.338, 11.848], [2.026, 4.169, 11.966], [-6.153, 8.235, 11.972], [-5.824, 10.476, 13.426], [-2.226, 6.17, 13.295], [2.048, 2.036, 13.564], [-6.514, 14.563, 13.484], [1.756, 6.314, 13.563], [-5.686, 6.084, 13.644], [-7.631, 8.476, 14.864], [-8.415, 11.058, 14.929], [-3.759, 9.904, 15.307], [-0.229, 2.126, 15.337], [-8.368, 14.601, 15.43], [-0.514, 6.875, 15.317], [-6.049, 12.298, 15.795], [1.278, 4.7, 15.759], [-3.651, 5.468, 15.521], [-10.646, 12.624, 15.944], [-1.299, 4.412, 16.135], [-5.406, 7.698, 16.303], [-2.718, 7.769, 16.479], [-5.581, 10.195, 17.161], [-8.206, 12.585, 17.11], [2.042, 2.649, 16.958], [-0.06, 7.957, 17.609], [-2.719, 10.404, 17.813], [-7.676, 15.353, 17.857], [2.602, 5.711, 17.66], [-4.969, 13.228, 17.897], [-9.433, 11.402, 18.965], [0.798, 1.25, 18.732], [-1.778, 3.958, 18.638], [-4.064, 6.308, 18.514], [-6.767, 8.739, 18.864], [-7.112, 13.312, 19.577], [2.706, 3.584, 19.441], [0.414, 5.887, 19.24], [-2.09, 8.396, 19.298], [-4.739, 10.953, 19.563], [-7.282, 10.813, 20.389], [-9.648, 13.546, 20.389], [0.225, 3.42, 20.239], [-2.101, 5.935, 20.237], [-4.598, 8.312, 20.229], [-10.02, 10.585, 21.405], [-0.005, 0.68, 21.202], [-2.504, 3.102, 21.115], [-4.911, 5.618, 21.019], [-7.411, 8.034, 21.322], [-5.847, 12.156, 22.129], [-8.372, 14.824, 22.196], [1.634, 4.728, 22.067], [-0.839, 7.306, 22.028], [-3.284, 9.63, 22.036], [-7.919, 10.068, 22.906], [-10.466, 12.765, 22.849], [-0.478, 2.71, 22.794], [-2.917, 5.196, 22.726], [-5.308, 7.529, 22.81], [-7.96, 12.642, 23.634], [2.034, 2.747, 23.815], [-0.418, 5.25, 23.632], [-2.797, 7.676, 23.743], [-5.347, 10.064, 23.638], [-5.178, 12.851, 24.634], [-7.535, 15.602, 24.652], [2.373, 5.404, 24.582], [0.004, 8.029, 24.574], [-2.541, 10.399, 24.56], [-9.162, 11.183, 25.491], [0.619, 1.495, 25.619], [-1.562, 3.734, 25.438], [-4.225, 6.374, 25.459], [-6.777, 8.849, 25.464], [-7.34, 13.444, 26.051], [2.918, 3.399, 26.292], [0.335, 5.978, 26.08], [-2.067, 8.375, 26.231], [-4.568, 10.772, 26.102], [-6.986, 11.06, 27.037], [-9.788, 13.247, 27.089], [0.491, 3.61, 27.25], [-2.168, 5.744, 26.978], [-4.665, 8.361, 27.139]]}, "structure_relaxed_in_r2scan": {"lattice_angstrom": [[4.154, 4.154, 0.0], [-12.462, 12.462, 0.0], [4.23, -4.373, 41.705]], "species": ["Ga", "Ga", "Ga", "Ga", "Ga", "Au", "Au", "Au", "Au", "Au", "Au", "Au", "Au", "Au", "Au", "Ga", "Ga", "In", "In", "In", "In", "In", "In", "As", "As", "As", "As", "As", "As", "Ga", "Ga", "Ga", "Ga", "Ga", "Ga", "As", "As", "As", "As", "As", "As", "In", "In", "In", "In", "In", "In", "As", "As", "As", "As", "As", "As", "Ga", "Ga", "Ga", "Ga", "Ga", "Ga", "As", "As", "As", "As", "As", "As", "In", "In", "In", "In", "In", "In", "As", "As", "As", "As", "As", "As", "Ga", "Ga", "Ga", "Ga", "Ga", "Ga", "As", "As", "As", "As", "As", "As", "In", "In", "In", "In", "In", "In", "As", "As", "As", "As", "As", "As", "Ga", "Ga", "Ga", "Ga", "Ga", "Ga", "As", "As", "As", "As", "As", "As", "In", "In", "In", "In", "In", "In", "In", "Au", "Au", "Au", "Au", "Au", "Au", "Au", "Au", "Au", "Ga", "Au", "Ga", "Ga", "Ga", "Ga", "Ga", "Ga", "Ga", "Ga", "Ga", "Au", "Au", "Au", "Au", "Au", "Au", "Au", "Au", "Au", "Au", "Ga", "Ga", "Ga", "Ga", "Ga", "Ga", "Ga", "Ga", "Ga", "Ga", "Au", "Au", "Au", "Au", "Au", "Au", "Au", "Au", "Au", "Au", "Ga", "Ga", "Ga", "Ga", "Ga", "Ga", "Ga", "Ga", "Ga", "Ga", "Au", "Au", "Au", "Au", "Au", "Au", "Au", "Au", "Au", "Au", "Ga", "Ga", "Ga", "Ga", "Ga"], "cartesian_positions_angstrom": [[-9.122, 10.037, -13.738], [-11.726, 12.288, -13.88], [-4.181, 5.072, -13.443], [2.332, 6.392, -13.838], [-2.913, 10.803, -13.414], [-7.401, 13.926, -12.752], [-0.217, 6.644, -13.007], [-4.921, 7.271, -12.264], [-5.257, 11.652, -12.774], [-7.083, 9.19, -12.437], [0.294, 1.966, -12.52], [-1.977, 4.28, -12.169], [-2.318, 8.498, -12.122], [-9.75, 12.201, -12.175], [2.831, 3.441, -12.45], [0.646, 4.546, -11.769], [-4.796, 9.606, -11.18], [-2.061, 6.353, -10.396], [-6.382, 14.68, -10.171], [-10.371, 14.124, -10.295], [-6.073, 6.07, -10.029], [-2.135, 2.429, -10.211], [-7.282, 11.667, -10.911], [-0.058, 6.268, -8.617], [-4.256, 10.325, -8.804], [-0.0, 2.057, -8.677], [-8.427, 14.559, -8.562], [-3.977, 6.198, -8.544], [-8.29, 10.409, -8.74], [-8.283, 8.3, -7.39], [-8.331, 12.431, -7.269], [-4.128, 4.126, -7.197], [-4.146, 8.324, -7.305], [-0.056, 0.034, -7.242], [0.023, 4.157, -7.319], [-6.203, 12.46, -5.964], [-10.411, 12.457, -5.913], [-2.086, 8.322, -5.905], [-6.239, 8.298, -5.954], [2.046, 4.162, -5.896], [-2.031, 4.145, -5.903], [-6.231, 10.385, -4.323], [-10.385, 10.385, -4.323], [-2.077, 6.231, -4.323], [-6.231, 6.231, -4.323], [2.077, 2.077, -4.323], [-2.077, 2.077, -4.323], [-4.154, 10.385, -2.726], [-8.308, 10.385, -2.726], [0.0, 6.231, -2.726], [-4.154, 6.231, -2.726], [-8.308, 14.54, -2.726], [0.0, 2.077, -2.726], [-8.308, 8.308, -1.363], [-8.308, 12.462, -1.363], [-4.154, 4.154, -1.363], [-4.154, 8.308, -1.363], [0.0, 0.0, -1.363], [0.0, 4.154, -1.363], [-6.231, 12.462, 0.0], [-10.385, 12.462, 0.0], [-2.077, 8.308, 0.0], [-6.231, 8.308, 0.0], [2.077, 4.154, 0.0], [-2.077, 4.154, 0.0], [-6.231, 10.385, 1.597], [-10.385, 10.385, 1.597], [-2.077, 6.231, 1.597], [-6.231, 6.231, 1.597], [2.077, 2.077, 1.597], [-2.077, 2.077, 1.597], [-4.154, 10.385, 3.195], [-8.308, 10.385, 3.195], [0.0, 6.231, 3.195], [-4.154, 6.231, 3.195], [-8.308, 14.54, 3.195], [0.0, 2.077, 3.195], [-8.308, 8.308, 4.557], [-8.308, 12.462, 4.557], [-4.154, 4.154, 4.557], [-4.154, 8.308, 4.557], [0.0, 0.0, 4.557], [0.0, 4.154, 4.557], [-6.23, 12.47, 5.922], [-10.383, 12.447, 5.921], [-2.077, 8.314, 5.928], [-6.228, 8.31, 5.926], [2.078, 4.141, 5.917], [-2.083, 4.151, 5.915], [-6.213, 10.396, 7.522], [2.073, 6.223, 7.507], [-2.09, 6.226, 7.518], [2.084, 2.058, 7.519], [-6.226, 6.238, 7.538], [-6.232, 14.535, 7.546], [-0.005, 6.175, 9.099], [-8.284, 10.375, 9.123], [-0.005, 2.053, 9.1], [-8.318, 14.541, 9.138], [-4.148, 10.422, 9.147], [-4.151, 6.239, 9.143], [-8.32, 12.444, 10.474], [-0.001, 8.254, 10.433], [0.042, 4.099, 10.487], [-4.149, 8.347, 10.505], [-8.258, 8.34, 10.548], [4.117, 4.164, 10.507], [-2.078, 4.087, 11.78], [-6.236, 12.511, 11.846], [-10.405, 12.478, 11.816], [-2.041, 8.341, 11.841], [2.051, 4.179, 11.934], [-6.172, 8.242, 11.976], [-5.808, 10.465, 13.458], [-2.251, 6.183, 13.314], [2.104, 2.042, 13.535], [-6.547, 14.607, 13.491], [1.766, 6.328, 13.545], [-5.64, 6.076, 13.651], [-7.634, 8.345, 14.854], [-8.378, 10.937, 14.95], [-3.732, 9.766, 15.255], [-0.225, 2.15, 15.356], [-8.384, 14.717, 15.469], [-0.491, 6.866, 15.33], [-6.055, 12.318, 15.82], [1.354, 4.675, 15.702], [-3.633, 5.465, 15.539], [-10.621, 12.645, 15.778], [-1.26, 4.435, 16.204], [-5.416, 7.649, 16.282], [-2.708, 7.734, 16.637], [-5.577, 10.172, 17.107], [-8.253, 12.574, 17.042], [2.008, 2.64, 17.012], [-0.011, 8.015, 17.599], [-2.759, 10.405, 17.801], [-7.674, 15.419, 17.874], [2.595, 5.664, 17.691], [-4.862, 13.344, 17.797], [-9.457, 11.454, 18.96], [0.794, 1.253, 18.77], [-1.735, 3.921, 18.686], [-4.17, 6.339, 18.535], [-6.73, 8.739, 18.86], [-7.084, 13.292, 19.436], [2.669, 3.621, 19.46], [0.412, 5.921, 19.201], [-2.089, 8.363, 19.25], [-4.744, 11.014, 19.494], [-7.304, 10.81, 20.356], [-9.579, 13.617, 20.372], [0.222, 3.432, 20.318], [-2.126, 5.94, 20.215], [-4.581, 8.353, 20.223], [-10.063, 10.524, 21.347], [0.003, 0.706, 21.226], [-2.523, 3.062, 21.165], [-4.933, 5.587, 20.983], [-7.401, 8.048, 21.309], [-5.837, 12.147, 22.052], [-8.401, 14.877, 22.273], [1.664, 4.695, 22.13], [-0.839, 7.291, 22.028], [-3.276, 9.653, 22.012], [-7.934, 10.073, 22.879], [-10.402, 12.706, 22.777], [-0.509, 2.72, 22.844], [-2.933, 5.22, 22.669], [-5.274, 7.52, 22.748], [-7.896, 12.663, 23.587], [1.971, 2.683, 23.827], [-0.465, 5.229, 23.612], [-2.798, 7.681, 23.722], [-5.379, 10.042, 23.555], [-5.209, 12.849, 24.568], [-7.477, 15.655, 24.672], [2.374, 5.4, 24.599], [0.001, 8.063, 24.544], [-2.515, 10.418, 24.497], [-9.115, 11.2, 25.433], [0.577, 1.508, 25.686], [-1.591, 3.75, 25.606], [-4.244, 6.385, 25.451], [-6.816, 8.862, 25.461], [-7.319, 13.454, 26.036], [2.92, 3.34, 26.238], [0.306, 5.993, 26.011], [-2.116, 8.394, 26.215], [-4.565, 10.743, 25.969], [-6.919, 11.08, 27.003], [-9.779, 13.206, 27.049], [0.545, 3.658, 27.287], [-2.179, 5.866, 26.958], [-4.684, 8.406, 27.104]]}}, {"contact_face": "(010)", "contact_strains_percent": [6.0, 3.5], "area_angstrom2": 86.3, "formula": "As40Au34Ga51In26", "electron_barrier_eV": 0.02, "hole_barrier_eV": 0.49, "interface_energy_J_per_m2": 0.56, "rough_electron_barriers_at_the_semiconductors_upper_and_lower_faces_from_the_field_in_its_middle_eV": [0.08, -0.03], "k_mesh": [4, 4, 1], "largest_force_eV_per_angstrom": 0.051, "relaxation_settled": true, "thickest_mixed_layer_angstrom": 0.0, "contact_atoms": 65, "contact_atoms_over_3.6_angstrom_from_the_semiconductors": 46, "structure_from_the_learned_potential": {"lattice_angstrom": [[4.154, 8.308, 0.0], [-8.308, 4.154, 0.0], [2.358, 0.266, 39.589]], "species": ["Au", "Au", "Au", "Ga", "Ga", "Ga", "Ga", "Au", "Au", "Ga", "Au", "Ga", "Au", "Au", "Ga", "In", "In", "In", "In", "In", "In", "As", "As", "As", "As", "As", "Ga", "Ga", "Ga", "Ga", "Ga", "As", "As", "As", "As", "As", "In", "In", "In", "In", "In", "As", "As", "As", "As", "As", "Ga", "Ga", "Ga", "Ga", "Ga", "As", "As", "As", "As", "As", "In", "In", "In", "In", "In", "As", "As", "As", "As", "As", "Ga", "Ga", "Ga", "Ga", "Ga", "As", "As", "As", "As", "As", "In", "In", "In", "In", "In", "As", "As", "As", "As", "As", "Ga", "Ga", "Ga", "Ga", "Ga", "As", "As", "As", "As", "As", "In", "In", "In", "In", "In", "Au", "Au", "Au", "Au", "Ga", "Ga", "Ga", "Au", "Au", "Ga", "Ga", "Ga", "Ga", "Au", "Au", "Au", "Ga", "Au", "Ga", "Ga", "Ga", "Ga", "Au", "Au", "Au", "Au", "Ga", "Ga", "Ga", "Ga", "Au", "Au", "Au", "Au", "Ga", "Ga", "Ga", "Ga", "Au", "Au", "Au", "Au", "Ga", "Ga", "Ga", "Ga", "Au", "Au", "Au", "Au"], "cartesian_positions_angstrom": [[-2.787, 10.454, -14.117], [1.949, 5.895, -14.026], [-4.168, 3.865, -13.99], [3.441, 8.031, -13.95], [0.704, 3.656, -13.817], [-3.144, 6.39, -13.709], [-0.265, 9.54, -13.6], [-0.719, 5.871, -12.804], [-5.582, 6.19, -12.775], [-1.972, 3.69, -12.522], [-0.247, 1.72, -12.384], [-4.894, 8.692, -12.355], [-2.302, 8.409, -12.218], [1.234, 8.001, -12.132], [-6.818, 3.897, -12.21], [-4.255, 4.262, -10.973], [2.077, 6.102, -10.343], [-2.164, 1.619, -10.357], [-1.92, 6.555, -10.293], [-2.148, 10.277, -10.25], [-6.31, 7.103, -10.246], [-4.151, 6.254, -8.778], [-0.045, 2.094, -8.752], [-0.014, 10.312, -8.657], [0.048, 6.208, -8.622], [-4.194, 10.433, -8.643], [-4.141, 4.157, -7.334], [-4.163, 8.35, -7.286], [0.06, 0.043, -7.31], [-0.072, 4.116, -7.294], [0.034, 8.27, -7.233], [-6.197, 4.161, -5.94], [2.048, 4.14, -5.946], [2.129, 8.32, -5.923], [-2.107, 4.155, -5.923], [-2.077, 8.302, -5.926], [-2.077, 10.385, -4.323], [-6.231, 6.231, -4.323], [2.077, 6.231, -4.323], [-2.077, 2.077, -4.323], [-2.077, 6.231, -4.323], [-4.154, 2.077, -2.726], [-4.154, 6.231, -2.726], [-4.154, 10.385, -2.726], [0.0, 2.077, -2.726], [0.0, 6.231, -2.726], [-4.154, 4.154, -1.363], [-4.154, 8.308, -1.363], [0.0, 0.0, -1.363], [0.0, 4.154, -1.363], [0.0, 8.308, -1.363], [-6.231, 4.154, 0.0], [2.077, 4.154, 0.0], [2.077, 8.308, 0.0], [-2.077, 4.154, 0.0], [-2.077, 8.308, 0.0], [-2.077, 10.385, 1.597], [-6.231, 6.231, 1.597], [2.077, 6.231, 1.597], [-2.077, 2.077, 1.597], [-2.077, 6.231, 1.597], [-4.154, 2.077, 3.195], [-4.154, 6.231, 3.195], [-4.154, 10.385, 3.195], [0.0, 2.077, 3.195], [0.0, 6.231, 3.195], [-4.154, 4.154, 4.557], [-4.154, 8.308, 4.557], [0.0, 0.0, 4.557], [0.0, 4.154, 4.557], [0.0, 8.308, 4.557], [-6.231, 4.158, 5.93], [2.076, 4.153, 5.924], [2.082, 8.307, 5.925], [-2.08, 4.143, 5.932], [-2.077, 8.296, 5.916], [-2.066, 10.371, 7.502], [-2.102, 6.225, 7.522], [2.083, 6.232, 7.522], [-6.246, 6.241, 7.528], [-2.074, 2.065, 7.536], [-0.01, 6.228, 9.108], [-4.132, 10.378, 9.108], [-0.005, 10.334, 9.13], [-4.172, 6.23, 9.133], [-0.006, 2.11, 9.154], [-4.183, 4.114, 10.448], [-8.246, 4.154, 10.454], [-4.177, 8.322, 10.499], [-0.025, 8.258, 10.512], [0.0, 4.205, 10.52], [2.115, 8.224, 11.816], [-2.136, 4.236, 11.85], [-6.203, 4.12, 11.874], [2.078, 4.246, 11.903], [-2.112, 8.171, 11.927], [-1.865, 2.085, 13.27], [-5.996, 6.276, 13.448], [-2.094, 10.284, 13.46], [2.271, 6.288, 13.641], [-2.626, 6.146, 13.674], [0.206, 8.503, 14.388], [0.154, 2.038, 15.133], [-4.393, 2.885, 15.279], [-4.01, 10.202, 15.501], [-0.259, 6.288, 15.522], [-4.29, 7.529, 15.608], [-6.69, 4.121, 15.653], [-1.841, 4.274, 15.792], [1.606, 4.488, 15.867], [-2.325, 1.449, 16.036], [-2.302, 9.259, 17.2], [-4.11, 4.42, 17.283], [2.125, 6.474, 17.403], [0.079, 8.198, 17.433], [-5.952, 6.274, 17.452], [-0.458, 0.258, 17.449], [-0.137, 3.198, 17.542], [-2.568, 6.597, 17.446], [-4.264, 7.73, 19.067], [-2.296, 1.438, 19.017], [-0.416, 6.289, 19.131], [-6.586, 4.265, 19.011], [-2.022, 4.104, 19.106], [-3.964, 10.347, 19.005], [1.545, 4.494, 19.175], [-0.631, 10.663, 18.926], [-4.153, 4.277, 20.704], [2.141, 6.43, 20.778], [-0.197, 2.949, 20.706], [-2.268, 9.228, 20.7], [-5.957, 6.255, 20.698], [0.26, 8.336, 20.727], [-2.634, 6.541, 20.751], [-0.544, 0.325, 20.649], [-4.347, 7.75, 22.41], [-2.247, 1.439, 22.425], [-0.38, 6.362, 22.387], [-6.663, 4.302, 22.346], [-1.902, 4.079, 22.344], [-3.996, 10.41, 22.365], [1.429, 4.459, 22.464], [-0.644, 10.666, 22.379], [-4.111, 4.423, 23.97], [2.05, 6.423, 24.109], [-0.168, 2.956, 24.054], [-2.301, 9.165, 24.009], [-5.985, 6.276, 23.993], [0.246, 8.314, 24.076], [-2.567, 6.54, 23.889], [-0.547, 0.343, 24.081]]}, "structure_relaxed_in_r2scan": {"lattice_angstrom": [[4.154, 8.308, 0.0], [-8.308, 4.154, 0.0], [2.322, 0.223, 39.631]], "species": ["Au", "Au", "Au", "Ga", "Ga", "Ga", "Ga", "Au", "Au", "Ga", "Au", "Ga", "Au", "Au", "Ga", "In", "In", "In", "In", "In", "In", "As", "As", "As", "As", "As", "Ga", "Ga", "Ga", "Ga", "Ga", "As", "As", "As", "As", "As", "In", "In", "In", "In", "In", "As", "As", "As", "As", "As", "Ga", "Ga", "Ga", "Ga", "Ga", "As", "As", "As", "As", "As", "In", "In", "In", "In", "In", "As", "As", "As", "As", "As", "Ga", "Ga", "Ga", "Ga", "Ga", "As", "As", "As", "As", "As", "In", "In", "In", "In", "In", "As", "As", "As", "As", "As", "Ga", "Ga", "Ga", "Ga", "Ga", "As", "As", "As", "As", "As", "In", "In", "In", "In", "In", "Au", "Au", "Au", "Au", "Ga", "Ga", "Ga", "Au", "Au", "Ga", "Ga", "Ga", "Ga", "Au", "Au", "Au", "Ga", "Au", "Ga", "Ga", "Ga", "Ga", "Au", "Au", "Au", "Au", "Ga", "Ga", "Ga", "Ga", "Au", "Au", "Au", "Au", "Ga", "Ga", "Ga", "Ga", "Au", "Au", "Au", "Au", "Ga", "Ga", "Ga", "Ga", "Au", "Au", "Au", "Au"], "cartesian_positions_angstrom": [[-2.769, 10.461, -14.11], [2.002, 5.922, -13.995], [-4.164, 3.874, -13.97], [3.471, 8.069, -13.966], [0.667, 3.731, -13.806], [-3.122, 6.37, -13.774], [-0.262, 9.532, -13.614], [-0.714, 5.862, -12.832], [-5.574, 6.208, -12.776], [-1.954, 3.662, -12.508], [-0.212, 1.728, -12.39], [-4.824, 8.686, -12.376], [-2.253, 8.38, -12.225], [1.248, 7.985, -12.133], [-6.772, 3.911, -12.214], [-4.225, 4.284, -10.989], [2.053, 6.058, -10.346], [-2.155, 1.605, -10.358], [-1.942, 6.549, -10.283], [-2.162, 10.276, -10.264], [-6.333, 7.124, -10.248], [-4.177, 6.271, -8.749], [-0.051, 2.078, -8.729], [-0.025, 10.317, -8.654], [0.033, 6.2, -8.606], [-4.207, 10.423, -8.636], [-4.164, 4.161, -7.332], [-4.164, 8.352, -7.274], [0.051, 0.027, -7.301], [-0.086, 4.109, -7.287], [0.024, 8.273, -7.237], [-6.208, 4.158, -5.927], [2.034, 4.142, -5.941], [2.121, 8.316, -5.919], [-2.124, 4.156, -5.917], [-2.08, 8.303, -5.915], [-2.077, 10.385, -4.323], [-6.231, 6.231, -4.323], [2.077, 6.231, -4.323], [-2.077, 2.077, -4.323], [-2.077, 6.231, -4.323], [-4.154, 2.077, -2.726], [-4.154, 6.231, -2.726], [-4.154, 10.385, -2.726], [0.0, 2.077, -2.726], [0.0, 6.231, -2.726], [-4.154, 4.154, -1.363], [-4.154, 8.308, -1.363], [0.0, 0.0, -1.363], [0.0, 4.154, -1.363], [0.0, 8.308, -1.363], [-6.231, 4.154, 0.0], [2.077, 4.154, 0.0], [2.077, 8.308, 0.0], [-2.077, 4.154, 0.0], [-2.077, 8.308, 0.0], [-2.077, 10.385, 1.597], [-6.231, 6.231, 1.597], [2.077, 6.231, 1.597], [-2.077, 2.077, 1.597], [-2.077, 6.231, 1.597], [-4.154, 2.077, 3.195], [-4.154, 6.231, 3.195], [-4.154, 10.385, 3.195], [0.0, 2.077, 3.195], [0.0, 6.231, 3.195], [-4.154, 4.154, 4.557], [-4.154, 8.308, 4.557], [0.0, 0.0, 4.557], [0.0, 4.154, 4.557], [0.0, 8.308, 4.557], [-6.232, 4.16, 5.924], [2.077, 4.16, 5.915], [2.081, 8.309, 5.92], [-2.082, 4.146, 5.925], [-2.077, 8.295, 5.911], [-2.066, 10.373, 7.502], [-2.102, 6.225, 7.526], [2.087, 6.234, 7.525], [-6.237, 6.247, 7.525], [-2.073, 2.068, 7.536], [-0.008, 6.227, 9.102], [-4.13, 10.382, 9.106], [-0.007, 10.332, 9.12], [-4.172, 6.237, 9.132], [0.002, 2.128, 9.141], [-4.168, 4.113, 10.442], [-8.237, 4.171, 10.437], [-4.176, 8.329, 10.513], [-0.027, 8.258, 10.512], [0.001, 4.208, 10.532], [2.13, 8.244, 11.766], [-2.138, 4.261, 11.851], [-6.196, 4.125, 11.835], [2.077, 4.256, 11.912], [-2.112, 8.175, 11.919], [-1.957, 2.09, 13.258], [-6.017, 6.262, 13.446], [-2.138, 10.306, 13.453], [2.275, 6.339, 13.637], [-2.612, 6.173, 13.718], [0.185, 8.518, 14.372], [0.1, 2.007, 15.076], [-4.352, 2.896, 15.221], [-4.01, 10.236, 15.499], [-0.216, 6.31, 15.513], [-4.3, 7.569, 15.61], [-6.65, 4.142, 15.629], [-1.818, 4.319, 15.806], [1.582, 4.453, 15.847], [-2.334, 1.494, 16.049], [-2.272, 9.245, 17.182], [-4.108, 4.393, 17.288], [2.177, 6.386, 17.407], [0.156, 8.186, 17.434], [-5.971, 6.245, 17.441], [-0.472, 0.205, 17.371], [-0.117, 3.173, 17.52], [-2.59, 6.623, 17.42], [-4.277, 7.718, 19.064], [-2.295, 1.415, 19.018], [-0.469, 6.261, 19.098], [-6.608, 4.291, 19.043], [-2.025, 4.071, 19.037], [-3.917, 10.356, 19.007], [1.529, 4.493, 19.198], [-0.658, 10.649, 18.912], [-4.107, 4.259, 20.695], [2.198, 6.432, 20.783], [-0.188, 2.993, 20.719], [-2.244, 9.232, 20.699], [-5.921, 6.238, 20.713], [0.268, 8.272, 20.682], [-2.625, 6.543, 20.756], [-0.515, 0.369, 20.654], [-4.366, 7.776, 22.399], [-2.274, 1.382, 22.442], [-0.425, 6.359, 22.406], [-6.669, 4.318, 22.372], [-1.908, 4.048, 22.407], [-3.964, 10.414, 22.386], [1.431, 4.474, 22.461], [-0.657, 10.655, 22.373], [-4.098, 4.368, 23.99], [2.107, 6.445, 24.088], [-0.132, 2.981, 24.094], [-2.292, 9.17, 24.032], [-5.945, 6.274, 24.051], [0.232, 8.266, 24.12], [-2.648, 6.548, 23.924], [-0.536, 0.364, 24.126]]}}, {"contact_face": "(100)", "contact_strains_percent": [-3.3, -6.5], "area_angstrom2": 103.5, "formula": "As48Au50Ga66In30", "electron_barrier_eV": 0.03, "hole_barrier_eV": 0.49, "interface_energy_J_per_m2": 0.56, "k_mesh": [4, 2, 1], "largest_force_eV_per_angstrom": 0.067, "relaxation_settled": true, "thickest_mixed_layer_angstrom": 0.0, "contact_atoms": 92, "contact_atoms_over_3.6_angstrom_from_the_semiconductors": 65, "structure_from_the_learned_potential": {"lattice_angstrom": [[4.154, 8.308, 0.0], [-8.308, 8.308, 0.0], [4.002, -4.375, 41.314]], "species": ["Ga", "Ga", "Ga", "Ga", "Ga", "Au", "Au", "Au", "Au", "Au", "Au", "Au", "Au", "Au", "Ga", "Au", "Ga", "Au", "In", "In", "In", "In", "In", "In", "As", "As", "As", "As", "As", "As", "Ga", "Ga", "Ga", "Ga", "Ga", "Ga", "As", "As", "As", "As", "As", "As", "In", "In", "In", "In", "In", "In", "As", "As", "As", "As", "As", "As", "Ga", "Ga", "Ga", "Ga", "Ga", "Ga", "As", "As", "As", "As", "As", "As", "In", "In", "In", "In", "In", "In", "As", "As", "As", "As", "As", "As", "Ga", "Ga", "Ga", "Ga", "Ga", "Ga", "As", "As", "As", "As", "As", "As", "In", "In", "In", "In", "In", "In", "As", "As", "As", "As", "As", "As", "Ga", "Ga", "Ga", "Ga", "Ga", "Ga", "As", "As", "As", "As", "As", "As", "In", "In", "In", "In", "In", "In", "Au", "Ga", "Au", "Au", "Au", "Au", "Au", "Au", "Au", "Ga", "Au", "Ga", "Ga", "Ga", "Ga", "Ga", "Ga", "Ga", "Ga", "Au", "Au", "Au", "Au", "Au", "Au", "Au", "Au", "Au", "Au", "Ga", "Ga", "Ga", "Ga", "Ga", "Ga", "Ga", "Ga", "Ga", "Ga", "Au", "Au", "Au", "Au", "Au", "Au", "Au", "Au", "Au", "Au", "Ga", "Ga", "Ga", "Ga", "Ga", "Ga", "Ga", "Ga", "Ga", "Ga", "Au", "Au", "Au", "Au", "Au", "Au", "Au", "Au", "Au", "Au", "Ga", "Ga", "Ga", "Ga", "Ga"], "cartesian_positions_angstrom": [[-5.547, 11.687, -13.89], [1.774, 7.119, -13.846], [-4.76, 8.026, -13.882], [-4.095, 5.297, -13.784], [-0.297, 10.49, -12.945], [2.012, 9.824, -13.773], [0.505, 2.305, -12.812], [-3.703, 10.199, -13.053], [-0.418, 6.08, -12.843], [-2.437, 3.963, -12.323], [-4.718, 13.875, -12.718], [-1.996, 12.465, -12.482], [-7.013, 7.827, -12.484], [-1.757, 8.548, -11.97], [1.309, 4.467, -11.834], [-4.418, 8.002, -11.3], [0.445, 7.908, -11.062], [2.877, 8.227, -11.538], [-2.185, 6.038, -10.506], [-2.086, 14.266, -10.434], [-6.384, 9.983, -10.478], [-2.082, 2.274, -10.244], [-2.184, 10.729, -10.295], [2.342, 5.951, -9.937], [-4.158, 6.208, -8.73], [-4.291, 10.422, -8.762], [-3.906, 14.524, -8.495], [-0.068, 10.413, -8.693], [0.005, 2.049, -8.665], [-0.056, 6.28, -8.737], [0.025, 12.454, -7.288], [-4.155, 8.327, -7.375], [-4.14, 12.414, -7.232], [-0.005, 0.038, -7.216], [0.034, 4.155, -7.319], [-0.057, 8.325, -7.308], [-2.045, 12.443, -5.909], [-6.2, 8.316, -5.929], [2.08, 4.162, -5.919], [2.034, 8.305, -5.936], [-2.044, 4.159, -5.942], [-2.119, 8.312, -5.942], [-2.077, 10.385, -4.323], [-2.077, 14.54, -4.323], [-6.231, 10.385, -4.323], [2.077, 6.231, -4.323], [2.077, 10.385, -4.323], [-2.077, 6.231, -4.323], [0.0, 10.385, -2.726], [-4.154, 6.231, -2.726], [-4.154, 10.385, -2.726], [-4.154, 14.54, -2.726], [0.0, 2.077, -2.726], [0.0, 6.231, -2.726], [0.0, 12.462, -1.363], [-4.154, 8.308, -1.363], [-4.154, 12.462, -1.363], [0.0, 0.0, -1.363], [0.0, 4.154, -1.363], [0.0, 8.308, -1.363], [-2.077, 12.462, 0.0], [-6.231, 8.308, 0.0], [2.077, 4.154, 0.0], [2.077, 8.308, 0.0], [-2.077, 4.154, 0.0], [-2.077, 8.308, 0.0], [-2.077, 10.385, 1.597], [-2.077, 14.54, 1.597], [-6.231, 10.385, 1.597], [2.077, 6.231, 1.597], [2.077, 10.385, 1.597], [-2.077, 6.231, 1.597], [0.0, 10.385, 3.195], [-4.154, 6.231, 3.195], [-4.154, 10.385, 3.195], [-4.154, 14.54, 3.195], [0.0, 2.077, 3.195], [0.0, 6.231, 3.195], [0.0, 12.462, 4.557], [-4.154, 8.308, 4.557], [-4.154, 12.462, 4.557], [0.0, 0.0, 4.557], [0.0, 4.154, 4.557], [0.0, 8.308, 4.557], [-2.08, 12.457, 5.924], [-6.229, 8.31, 5.928], [2.077, 4.152, 5.927], [2.073, 8.299, 5.933], [-2.072, 4.145, 5.922], [-2.075, 8.302, 5.936], [-6.237, 6.228, 7.511], [-2.068, 6.214, 7.518], [2.067, 10.382, 7.52], [2.051, 6.221, 7.528], [-6.217, 10.388, 7.522], [-2.084, 10.386, 7.524], [-4.165, 14.542, 9.116], [-4.154, 6.186, 9.107], [0.002, 2.073, 9.118], [-4.152, 10.382, 9.142], [-0.004, 10.409, 9.13], [-0.012, 6.205, 9.158], [-4.128, 8.255, 10.443], [-4.14, 12.484, 10.489], [0.02, 0.005, 10.467], [-0.017, 8.324, 10.459], [-0.036, 4.105, 10.523], [-0.019, 12.465, 10.54], [2.08, 4.173, 11.86], [-6.203, 8.117, 11.826], [-2.072, 8.304, 11.845], [2.073, 8.411, 11.834], [-2.109, 12.43, 11.937], [-2.097, 4.172, 11.948], [-5.805, 10.22, 13.245], [1.928, 6.388, 13.436], [-1.923, 6.294, 13.522], [-2.263, 10.308, 13.565], [1.615, 10.419, 13.519], [-1.999, 14.436, 13.679], [-0.696, 12.224, 15.135], [0.552, 2.252, 15.716], [2.104, 4.042, 14.941], [-0.251, 9.395, 15.356], [-4.308, 14.343, 15.334], [-3.915, 6.581, 15.397], [0.069, 6.4, 15.446], [-4.279, 9.998, 15.492], [-6.579, 8.113, 15.652], [3.119, 8.291, 16.022], [-1.917, 2.508, 16.142], [-3.176, 12.231, 16.201], [-1.978, 5.102, 16.4], [-2.432, 8.496, 16.419], [-0.239, 11.215, 17.484], [0.67, 8.045, 17.41], [1.57, 4.883, 17.239], [-6.015, 9.608, 17.641], [-5.363, 6.408, 17.46], [-3.015, 6.848, 18.493], [-3.761, 10.352, 18.428], [-4.648, 13.841, 18.501], [2.879, 8.634, 18.616], [-2.267, 3.752, 18.751], [-6.973, 7.628, 18.979], [0.395, 2.81, 18.398], [-0.346, 5.937, 18.558], [-1.214, 9.169, 18.792], [-2.088, 12.623, 18.611], [-4.654, 8.295, 19.908], [-5.615, 11.721, 19.638], [1.784, 6.596, 19.946], [1.046, 9.893, 19.882], [-4.148, 5.018, 19.982], [-3.299, 14.021, 20.798], [0.099, 0.787, 20.764], [-0.651, 4.223, 20.704], [-1.612, 7.288, 20.696], [-2.476, 10.777, 20.688], [-3.743, 6.762, 22.095], [-4.548, 9.938, 21.999], [-5.462, 13.462, 22.083], [2.081, 8.411, 21.989], [-2.894, 3.438, 21.86], [-6.385, 7.759, 22.039], [1.23, 2.855, 21.68], [0.226, 6.184, 22.122], [-0.611, 9.41, 21.854], [-1.448, 12.76, 22.076], [-2.652, 8.807, 23.334], [-3.741, 12.015, 23.231], [-4.376, 15.447, 23.31], [-0.908, 2.243, 23.044], [-1.955, 5.419, 23.287], [-5.382, 6.302, 24.172], [-6.104, 9.527, 24.083], [1.513, 4.638, 24.236], [0.397, 8.036, 24.054], [-0.22, 11.095, 23.918], [-3.12, 7.01, 25.313], [-3.967, 10.117, 25.36], [-4.65, 13.572, 25.626], [2.668, 8.798, 25.02], [-2.217, 3.523, 25.151], [-7.194, 7.62, 25.518], [0.456, 2.555, 25.335], [-0.443, 5.907, 25.338], [-1.229, 9.331, 25.574], [-2.079, 12.342, 25.121], [-5.0, 8.059, 26.797], [-5.825, 11.575, 26.734], [1.801, 6.842, 26.401], [1.079, 9.912, 26.806], [-4.038, 4.735, 26.444]]}, "structure_relaxed_in_r2scan": {"lattice_angstrom": [[4.154, 8.308, 0.0], [-8.308, 8.308, 0.0], [3.996, -4.392, 41.382]], "species": ["Ga", "Ga", "Ga", "Ga", "Ga", "Au", "Au", "Au", "Au", "Au", "Au", "Au", "Au", "Au", "Ga", "Au", "Ga", "Au", "In", "In", "In", "In", "In", "In", "As", "As", "As", "As", "As", "As", "Ga", "Ga", "Ga", "Ga", "Ga", "Ga", "As", "As", "As", "As", "As", "As", "In", "In", "In", "In", "In", "In", "As", "As", "As", "As", "As", "As", "Ga", "Ga", "Ga", "Ga", "Ga", "Ga", "As", "As", "As", "As", "As", "As", "In", "In", "In", "In", "In", "In", "As", "As", "As", "As", "As", "As", "Ga", "Ga", "Ga", "Ga", "Ga", "Ga", "As", "As", "As", "As", "As", "As", "In", "In", "In", "In", "In", "In", "As", "As", "As", "As", "As", "As", "Ga", "Ga", "Ga", "Ga", "Ga", "Ga", "As", "As", "As", "As", "As", "As", "In", "In", "In", "In", "In", "In", "Au", "Ga", "Au", "Au", "Au", "Au", "Au", "Au", "Au", "Ga", "Au", "Ga", "Ga", "Ga", "Ga", "Ga", "Ga", "Ga", "Ga", "Au", "Au", "Au", "Au", "Au", "Au", "Au", "Au", "Au", "Au", "Ga", "Ga", "Ga", "Ga", "Ga", "Ga", "Ga", "Ga", "Ga", "Ga", "Au", "Au", "Au", "Au", "Au", "Au", "Au", "Au", "Au", "Au", "Ga", "Ga", "Ga", "Ga", "Ga", "Ga", "Ga", "Ga", "Ga", "Ga", "Au", "Au", "Au", "Au", "Au", "Au", "Au", "Au", "Au", "Au", "Ga", "Ga", "Ga", "Ga", "Ga"], "cartesian_positions_angstrom": [[-5.546, 11.762, -13.965], [1.788, 7.087, -13.86], [-4.773, 8.035, -13.924], [-4.083, 5.289, -13.846], [-0.33, 10.418, -12.978], [2.05, 9.917, -13.79], [0.599, 2.312, -12.872], [-3.716, 10.231, -13.13], [-0.396, 6.033, -12.84], [-2.464, 3.993, -12.285], [-4.667, 13.873, -12.72], [-1.971, 12.467, -12.466], [-6.984, 7.768, -12.493], [-1.829, 8.529, -11.942], [1.373, 4.442, -11.813], [-4.46, 8.082, -11.319], [0.464, 7.994, -11.24], [2.908, 8.259, -11.616], [-2.178, 6.065, -10.479], [-2.053, 14.293, -10.406], [-6.418, 10.028, -10.467], [-2.1, 2.264, -10.233], [-2.166, 10.727, -10.29], [2.32, 6.018, -9.954], [-4.143, 6.169, -8.678], [-4.291, 10.426, -8.761], [-3.919, 14.519, -8.484], [-0.074, 10.413, -8.653], [-0.008, 2.048, -8.632], [-0.067, 6.244, -8.707], [0.023, 12.443, -7.258], [-4.16, 8.318, -7.382], [-4.153, 12.413, -7.23], [-0.01, 0.024, -7.21], [0.028, 4.164, -7.301], [-0.062, 8.304, -7.306], [-2.059, 12.442, -5.9], [-6.203, 8.318, -5.923], [2.075, 4.157, -5.906], [2.03, 8.304, -5.925], [-2.044, 4.153, -5.919], [-2.124, 8.313, -5.936], [-2.077, 10.385, -4.323], [-2.077, 14.54, -4.323], [-6.231, 10.385, -4.323], [2.077, 6.231, -4.323], [2.077, 10.385, -4.323], [-2.077, 6.231, -4.323], [0.0, 10.385, -2.726], [-4.154, 6.231, -2.726], [-4.154, 10.385, -2.726], [-4.154, 14.54, -2.726], [0.0, 2.077, -2.726], [0.0, 6.231, -2.726], [0.0, 12.462, -1.363], [-4.154, 8.308, -1.363], [-4.154, 12.462, -1.363], [0.0, 0.0, -1.363], [0.0, 4.154, -1.363], [0.0, 8.308, -1.363], [-2.077, 12.462, 0.0], [-6.231, 8.308, 0.0], [2.077, 4.154, 0.0], [2.077, 8.308, 0.0], [-2.077, 4.154, 0.0], [-2.077, 8.308, 0.0], [-2.077, 10.385, 1.597], [-2.077, 14.54, 1.597], [-6.231, 10.385, 1.597], [2.077, 6.231, 1.597], [2.077, 10.385, 1.597], [-2.077, 6.231, 1.597], [0.0, 10.385, 3.195], [-4.154, 6.231, 3.195], [-4.154, 10.385, 3.195], [-4.154, 14.54, 3.195], [0.0, 2.077, 3.195], [0.0, 6.231, 3.195], [0.0, 12.462, 4.557], [-4.154, 8.308, 4.557], [-4.154, 12.462, 4.557], [0.0, 0.0, 4.557], [0.0, 4.154, 4.557], [0.0, 8.308, 4.557], [-2.082, 12.456, 5.916], [-6.23, 8.311, 5.918], [2.076, 4.154, 5.918], [2.071, 8.301, 5.923], [-2.074, 4.147, 5.916], [-2.077, 8.303, 5.928], [-6.24, 6.228, 7.508], [-2.068, 6.216, 7.524], [2.062, 10.38, 7.519], [2.045, 6.223, 7.529], [-6.214, 10.389, 7.519], [-2.087, 10.385, 7.527], [-4.168, 14.547, 9.099], [-4.161, 6.186, 9.098], [0.001, 2.07, 9.098], [-4.156, 10.374, 9.138], [-0.009, 10.409, 9.123], [-0.015, 6.205, 9.158], [-4.14, 8.246, 10.454], [-4.145, 12.486, 10.477], [0.016, 0.008, 10.456], [-0.022, 8.328, 10.466], [-0.047, 4.095, 10.518], [-0.026, 12.465, 10.538], [2.07, 4.179, 11.823], [-6.223, 8.11, 11.817], [-2.084, 8.311, 11.837], [2.078, 8.438, 11.807], [-2.121, 12.439, 11.912], [-2.106, 4.175, 11.922], [-5.773, 10.22, 13.225], [1.966, 6.411, 13.393], [-1.917, 6.288, 13.52], [-2.295, 10.328, 13.553], [1.591, 10.431, 13.514], [-1.998, 14.427, 13.686], [-0.693, 12.216, 15.155], [0.556, 2.23, 15.731], [1.97, 4.054, 14.84], [-0.284, 9.404, 15.32], [-4.332, 14.278, 15.296], [-3.919, 6.54, 15.394], [0.094, 6.427, 15.397], [-4.302, 10.058, 15.498], [-6.581, 8.088, 15.689], [3.207, 8.266, 16.069], [-1.926, 2.494, 16.142], [-3.146, 12.228, 16.279], [-1.942, 5.109, 16.394], [-2.471, 8.486, 16.35], [-0.212, 11.205, 17.485], [0.707, 8.051, 17.357], [1.588, 4.832, 17.19], [-6.008, 9.629, 17.627], [-5.387, 6.366, 17.468], [-3.007, 6.862, 18.434], [-3.754, 10.359, 18.431], [-4.614, 13.84, 18.365], [2.865, 8.675, 18.646], [-2.233, 3.717, 18.748], [-6.98, 7.666, 18.961], [0.421, 2.803, 18.443], [-0.317, 5.946, 18.515], [-1.217, 9.148, 18.719], [-2.055, 12.588, 18.698], [-4.644, 8.303, 19.882], [-5.575, 11.742, 19.7], [1.824, 6.592, 19.933], [0.99, 9.888, 19.92], [-4.084, 5.024, 19.984], [-3.283, 14.022, 20.72], [0.126, 0.81, 20.779], [-0.616, 4.219, 20.692], [-1.565, 7.294, 20.656], [-2.457, 10.737, 20.709], [-3.73, 6.762, 22.004], [-4.551, 9.928, 22.01], [-5.423, 13.439, 21.978], [2.094, 8.438, 22.0], [-2.885, 3.441, 21.89], [-6.38, 7.739, 22.037], [1.224, 2.858, 21.79], [0.253, 6.189, 22.124], [-0.626, 9.383, 21.932], [-1.466, 12.752, 22.051], [-2.712, 8.777, 23.374], [-3.75, 12.012, 23.256], [-4.395, 15.405, 23.304], [-0.927, 2.258, 23.086], [-1.954, 5.446, 23.274], [-5.346, 6.309, 24.121], [-6.133, 9.53, 24.084], [1.547, 4.645, 24.175], [0.446, 8.057, 24.098], [-0.243, 11.131, 23.939], [-3.121, 6.969, 25.325], [-4.022, 10.175, 25.432], [-4.655, 13.55, 25.648], [2.716, 8.814, 25.081], [-2.231, 3.584, 25.174], [-7.179, 7.58, 25.498], [0.46, 2.623, 25.356], [-0.406, 5.922, 25.334], [-1.255, 9.345, 25.569], [-2.098, 12.381, 25.166], [-5.018, 8.051, 26.808], [-5.865, 11.601, 26.836], [1.839, 6.846, 26.443], [1.053, 9.941, 26.784], [-4.072, 4.74, 26.476]]}}, {"contact_face": "(001)", "contact_strains_percent": [-1.6, -5.8], "area_angstrom2": 103.5, "formula": "As48Au40Ga61In29", "electron_barrier_eV": 0.01, "hole_barrier_eV": 0.51, "interface_energy_J_per_m2": 0.69, "k_mesh": [4, 2, 1], "largest_force_eV_per_angstrom": 0.043, "relaxation_settled": true, "thickest_mixed_layer_angstrom": 0.0, "contact_atoms": 77, "contact_atoms_over_3.6_angstrom_from_the_semiconductors": 46, "structure_from_the_learned_potential": {"lattice_angstrom": [[4.154, 8.308, 0.0], [-8.308, 8.308, 0.0], [2.159, 3.032, 39.1]], "species": ["Ga", "Ga", "Ga", "Ga", "Ga", "Au", "Au", "Au", "Au", "Au", "Au", "Au", "Au", "Au", "Au", "Ga", "Ga", "In", "In", "In", "In", "Ga", "In", "In", "As", "As", "As", "As", "As", "As", "Ga", "Ga", "Ga", "Ga", "Ga", "Ga", "As", "As", "As", "As", "As", "As", "In", "In", "In", "In", "In", "In", "As", "As", "As", "As", "As", "As", "Ga", "Ga", "Ga", "Ga", "Ga", "Ga", "As", "As", "As", "As", "As", "As", "In", "In", "In", "In", "In", "In", "As", "As", "As", "As", "As", "As", "Ga", "Ga", "Ga", "Ga", "Ga", "Ga", "As", "As", "As", "As", "As", "As", "In", "In", "In", "In", "In", "In", "As", "As", "As", "As", "As", "As", "Ga", "Ga", "Ga", "Ga", "Ga", "Ga", "As", "As", "As", "As", "As", "As", "Ga", "In", "In", "In", "In", "In", "Au", "Au", "Au", "Au", "Ga", "Au", "Au", "Ga", "Au", "Ga", "Au", "Au", "Au", "Ga", "Ga", "Ga", "Ga", "Ga", "Ga", "Ga", "Ga", "Ga", "Ga", "Au", "Au", "Au", "Au", "Au", "Au", "Au", "Au", "Au", "Au", "Ga", "Ga", "Ga", "Ga", "Ga", "Ga", "Ga", "Ga", "Ga", "Ga", "Au", "Au", "Au", "Au", "Au", "Au", "Au", "Au", "Au", "Au", "Ga", "Ga", "Ga", "Ga", "Ga"], "cartesian_positions_angstrom": [[-5.273, 13.406, -14.172], [1.355, 8.543, -13.769], [-3.713, 3.601, -13.672], [-4.366, 6.419, -13.523], [-5.242, 9.223, -13.677], [0.748, 5.956, -13.186], [-3.98, 11.485, -13.332], [-1.58, 2.338, -12.81], [-6.92, 11.252, -13.121], [-4.991, 15.498, -12.687], [-2.101, 5.472, -12.824], [-2.708, 9.084, -12.754], [-6.386, 7.364, -12.069], [-1.703, 12.803, -12.194], [-0.088, 9.924, -11.978], [0.308, 1.001, -11.704], [-0.86, 7.5, -11.83], [-4.221, 8.232, -10.662], [2.125, 5.948, -10.5], [-2.118, 10.953, -10.246], [-2.153, 2.704, -10.144], [-2.109, 14.082, -10.007], [-6.285, 11.383, -10.343], [-2.083, 5.563, -10.046], [0.037, 2.054, -8.783], [0.098, 6.264, -8.735], [-4.257, 10.426, -8.751], [-4.14, 14.507, -8.724], [-4.243, 6.205, -8.596], [-0.066, 10.392, -8.647], [-0.002, 12.395, -7.194], [-4.176, 8.345, -7.257], [-4.177, 12.509, -7.265], [0.032, -0.007, -7.36], [0.037, 4.153, -7.351], [0.016, 8.294, -7.311], [-2.101, 12.456, -5.904], [-6.248, 8.318, -5.928], [2.063, 4.144, -5.922], [2.107, 8.31, -5.956], [-2.031, 4.157, -5.934], [-2.071, 8.31, -5.945], [-2.077, 10.385, -4.323], [-2.077, 14.54, -4.323], [-6.231, 10.385, -4.323], [2.077, 6.231, -4.323], [2.077, 10.385, -4.323], [-2.077, 6.231, -4.323], [0.0, 10.385, -2.726], [-4.154, 6.231, -2.726], [-4.154, 10.385, -2.726], [-4.154, 14.54, -2.726], [0.0, 2.077, -2.726], [0.0, 6.231, -2.726], [0.0, 12.462, -1.363], [-4.154, 8.308, -1.363], [-4.154, 12.462, -1.363], [0.0, 0.0, -1.363], [0.0, 4.154, -1.363], [0.0, 8.308, -1.363], [-2.077, 12.462, 0.0], [-6.231, 8.308, 0.0], [2.077, 4.154, 0.0], [2.077, 8.308, 0.0], [-2.077, 4.154, 0.0], [-2.077, 8.308, 0.0], [-2.077, 10.385, 1.597], [-2.077, 14.54, 1.597], [-6.231, 10.385, 1.597], [2.077, 6.231, 1.597], [2.077, 10.385, 1.597], [-2.077, 6.231, 1.597], [0.0, 10.385, 3.195], [-4.154, 6.231, 3.195], [-4.154, 10.385, 3.195], [-4.154, 14.54, 3.195], [0.0, 2.077, 3.195], [0.0, 6.231, 3.195], [0.0, 12.462, 4.557], [-4.154, 8.308, 4.557], [-4.154, 12.462, 4.557], [0.0, 0.0, 4.557], [0.0, 4.154, 4.557], [0.0, 8.308, 4.557], [-2.081, 12.46, 5.929], [-6.235, 8.311, 5.932], [2.076, 4.142, 5.925], [2.078, 8.293, 5.928], [-2.072, 4.139, 5.921], [-2.074, 8.32, 5.924], [-2.064, 6.231, 7.492], [-2.069, 2.062, 7.521], [2.067, 6.212, 7.523], [-2.093, 14.538, 7.522], [-6.247, 10.386, 7.537], [-2.083, 10.391, 7.537], [-4.14, 6.253, 9.081], [0.012, 10.386, 9.116], [-0.009, 6.175, 9.122], [-4.172, 10.409, 9.145], [-4.172, 14.541, 9.142], [-0.008, 2.042, 9.165], [0.025, 8.271, 10.43], [-4.115, 4.192, 10.436], [-4.179, 8.312, 10.464], [-4.164, 12.485, 10.517], [-4.165, 16.587, 10.548], [-0.026, 4.112, 10.531], [-2.067, 8.327, 11.764], [-2.016, 12.57, 11.818], [2.031, 8.278, 11.894], [-6.216, 8.202, 11.922], [2.056, 4.116, 11.919], [-2.118, 4.11, 11.928], [-6.012, 6.19, 13.365], [-1.771, 10.435, 13.329], [-2.117, 6.28, 13.432], [-6.191, 10.319, 13.519], [1.621, 10.319, 13.528], [1.8, 6.208, 13.536], [-3.994, 13.508, 14.555], [-4.289, 6.215, 15.246], [-3.933, 10.783, 15.098], [-0.261, 1.721, 15.059], [-0.642, 4.17, 15.64], [-0.16, 6.663, 15.381], [-2.359, 8.485, 15.324], [-4.018, 15.87, 15.278], [-0.18, 10.349, 15.66], [-1.777, 12.566, 15.755], [-5.948, 8.695, 15.976], [-6.487, 11.757, 16.126], [2.367, 6.373, 16.669], [1.91, 8.997, 16.61], [-3.104, 4.106, 16.496], [-2.461, 6.591, 17.135], [-4.297, 12.579, 17.2], [-3.924, 9.303, 17.345], [0.484, 3.284, 18.298], [0.05, 6.854, 17.984], [-0.906, 10.168, 18.099], [-1.859, 13.646, 18.106], [-7.15, 8.219, 18.118], [-1.051, 1.154, 18.881], [-1.891, 4.322, 18.8], [-2.6, 8.126, 19.214], [-3.229, 11.128, 19.106], [-4.344, 14.435, 19.092], [0.247, 8.636, 19.828], [-0.565, 12.166, 19.794], [-5.623, 7.123, 19.937], [-6.588, 10.008, 19.954], [1.165, 5.373, 19.738], [-2.542, 2.488, 20.565], [-3.237, 5.96, 20.458], [-4.238, 9.336, 20.841], [-5.1, 12.243, 20.535], [2.514, 7.549, 20.691], [-0.114, 1.272, 21.796], [-0.812, 4.785, 21.244], [-1.678, 8.245, 21.706], [-2.34, 11.773, 21.711], [-3.373, 14.516, 21.665], [1.276, 3.498, 22.31], [0.522, 6.942, 22.289], [-0.246, 10.358, 22.36], [-5.05, 5.65, 22.415], [-6.103, 8.454, 22.593], [-1.6, 2.992, 23.03], [-2.209, 6.04, 23.03], [-3.202, 9.71, 23.233], [-4.353, 12.545, 23.178], [3.279, 7.483, 23.289], [1.107, 8.894, 23.983], [-3.791, 4.025, 24.01], [-4.139, 7.41, 24.272], [-5.622, 10.5, 24.239], [1.694, 5.428, 24.033]]}, "structure_relaxed_in_r2scan": {"lattice_angstrom": [[4.154, 8.308, 0.0], [-8.308, 8.308, 0.0], [2.198, 3.161, 39.108]], "species": ["Ga", "Ga", "Ga", "Ga", "Ga", "Au", "Au", "Au", "Au", "Au", "Au", "Au", "Au", "Au", "Au", "Ga", "Ga", "In", "In", "In", "In", "Ga", "In", "In", "As", "As", "As", "As", "As", "As", "Ga", "Ga", "Ga", "Ga", "Ga", "Ga", "As", "As", "As", "As", "As", "As", "In", "In", "In", "In", "In", "In", "As", "As", "As", "As", "As", "As", "Ga", "Ga", "Ga", "Ga", "Ga", "Ga", "As", "As", "As", "As", "As", "As", "In", "In", "In", "In", "In", "In", "As", "As", "As", "As", "As", "As", "Ga", "Ga", "Ga", "Ga", "Ga", "Ga", "As", "As", "As", "As", "As", "As", "In", "In", "In", "In", "In", "In", "As", "As", "As", "As", "As", "As", "Ga", "Ga", "Ga", "Ga", "Ga", "Ga", "As", "As", "As", "As", "As", "As", "Ga", "In", "In", "In", "In", "In", "Au", "Au", "Au", "Au", "Ga", "Au", "Au", "Ga", "Au", "Ga", "Au", "Au", "Au", "Ga", "Ga", "Ga", "Ga", "Ga", "Ga", "Ga", "Ga", "Ga", "Ga", "Au", "Au", "Au", "Au", "Au", "Au", "Au", "Au", "Au", "Au", "Ga", "Ga", "Ga", "Ga", "Ga", "Ga", "Ga", "Ga", "Ga", "Ga", "Au", "Au", "Au", "Au", "Au", "Au", "Au", "Au", "Au", "Au", "Ga", "Ga", "Ga", "Ga", "Ga"], "cartesian_positions_angstrom": [[-5.213, 13.307, -14.058], [1.231, 8.456, -13.85], [-3.553, 3.624, -13.76], [-4.378, 6.459, -13.55], [-5.297, 9.259, -13.691], [0.765, 5.904, -13.146], [-3.858, 11.376, -13.264], [-1.661, 2.114, -12.803], [-6.934, 11.298, -13.17], [-5.029, 15.504, -12.675], [-2.129, 5.573, -12.853], [-2.791, 8.814, -12.85], [-6.437, 7.275, -12.142], [-1.603, 12.769, -12.169], [-0.279, 9.996, -12.212], [0.372, 1.004, -11.738], [-0.754, 7.503, -11.77], [-4.311, 8.252, -10.662], [2.102, 5.95, -10.443], [-2.078, 10.876, -10.248], [-2.184, 2.608, -10.179], [-2.091, 14.076, -10.024], [-6.312, 11.369, -10.405], [-2.104, 5.516, -10.088], [0.022, 2.09, -8.75], [0.056, 6.256, -8.692], [-4.265, 10.449, -8.766], [-4.126, 14.532, -8.726], [-4.238, 6.213, -8.59], [-0.058, 10.389, -8.579], [-0.007, 12.402, -7.172], [-4.175, 8.352, -7.262], [-4.181, 12.521, -7.276], [0.038, 0.014, -7.359], [0.045, 4.153, -7.32], [0.013, 8.288, -7.282], [-2.114, 12.463, -5.901], [-6.244, 8.32, -5.923], [2.079, 4.154, -5.907], [2.113, 8.309, -5.949], [-2.036, 4.162, -5.922], [-2.078, 8.314, -5.935], [-2.077, 10.385, -4.323], [-2.077, 14.54, -4.323], [-6.231, 10.385, -4.323], [2.077, 6.231, -4.323], [2.077, 10.385, -4.323], [-2.077, 6.231, -4.323], [0.0, 10.385, -2.726], [-4.154, 6.231, -2.726], [-4.154, 10.385, -2.726], [-4.154, 14.54, -2.726], [0.0, 2.077, -2.726], [0.0, 6.231, -2.726], [0.0, 12.462, -1.363], [-4.154, 8.308, -1.363], [-4.154, 12.462, -1.363], [0.0, 0.0, -1.363], [0.0, 4.154, -1.363], [0.0, 8.308, -1.363], [-2.077, 12.462, 0.0], [-6.231, 8.308, 0.0], [2.077, 4.154, 0.0], [2.077, 8.308, 0.0], [-2.077, 4.154, 0.0], [-2.077, 8.308, 0.0], [-2.077, 10.385, 1.597], [-2.077, 14.54, 1.597], [-6.231, 10.385, 1.597], [2.077, 6.231, 1.597], [2.077, 10.385, 1.597], [-2.077, 6.231, 1.597], [0.0, 10.385, 3.195], [-4.154, 6.231, 3.195], [-4.154, 10.385, 3.195], [-4.154, 14.54, 3.195], [0.0, 2.077, 3.195], [0.0, 6.231, 3.195], [0.0, 12.462, 4.557], [-4.154, 8.308, 4.557], [-4.154, 12.462, 4.557], [0.0, 0.0, 4.557], [0.0, 4.154, 4.557], [0.0, 8.308, 4.557], [-2.082, 12.454, 5.922], [-6.236, 8.31, 5.927], [2.074, 4.142, 5.918], [2.076, 8.289, 5.921], [-2.074, 4.135, 5.913], [-2.075, 8.318, 5.917], [-2.068, 6.226, 7.485], [-2.07, 2.056, 7.517], [2.067, 6.209, 7.526], [-2.096, 14.532, 7.519], [-6.251, 10.386, 7.536], [-2.085, 10.385, 7.538], [-4.143, 6.229, 9.069], [0.012, 10.372, 9.112], [-0.019, 6.166, 9.114], [-4.175, 10.394, 9.136], [-4.17, 14.534, 9.133], [-0.015, 2.035, 9.155], [0.013, 8.257, 10.431], [-4.114, 4.171, 10.443], [-4.19, 8.285, 10.447], [-4.167, 12.472, 10.509], [-4.166, 16.579, 10.543], [-0.044, 4.104, 10.528], [-2.088, 8.32, 11.748], [-2.022, 12.536, 11.795], [2.031, 8.267, 11.865], [-6.218, 8.18, 11.897], [2.045, 4.108, 11.881], [-2.119, 4.12, 11.938], [-6.059, 6.157, 13.339], [-1.855, 10.41, 13.35], [-2.126, 6.308, 13.462], [-6.067, 10.31, 13.469], [1.67, 10.298, 13.539], [1.826, 6.2, 13.52], [-4.011, 13.584, 14.565], [-4.338, 6.242, 15.227], [-3.956, 10.876, 15.151], [-0.16, 1.755, 14.989], [-0.674, 4.219, 15.48], [-0.124, 6.716, 15.356], [-2.398, 8.482, 15.426], [-3.987, 15.917, 15.355], [-0.194, 10.285, 15.607], [-1.802, 12.552, 15.772], [-5.919, 8.79, 15.962], [-6.552, 11.817, 16.172], [2.398, 6.432, 16.7], [1.949, 9.049, 16.548], [-3.106, 4.085, 16.274], [-2.513, 6.524, 17.15], [-4.374, 12.562, 17.28], [-3.938, 9.328, 17.404], [0.359, 3.42, 18.28], [-0.002, 6.801, 17.966], [-0.96, 10.071, 18.03], [-1.894, 13.55, 18.169], [-7.016, 8.285, 18.148], [-0.962, 1.14, 18.786], [-2.069, 4.304, 18.691], [-2.671, 8.044, 19.259], [-3.232, 11.115, 19.198], [-4.296, 14.514, 19.09], [0.211, 8.602, 19.785], [-0.555, 12.03, 19.761], [-5.608, 7.086, 19.966], [-6.581, 10.17, 19.912], [1.249, 5.441, 19.728], [-2.506, 2.415, 20.477], [-3.305, 5.852, 20.506], [-4.299, 9.314, 20.852], [-5.064, 12.312, 20.57], [2.529, 7.646, 20.693], [-0.007, 1.278, 21.797], [-0.796, 4.842, 21.146], [-1.702, 8.248, 21.732], [-2.252, 11.769, 21.774], [-3.326, 14.556, 21.662], [1.273, 3.573, 22.355], [0.536, 6.996, 22.314], [-0.174, 10.27, 22.325], [-5.065, 5.636, 22.552], [-6.066, 8.43, 22.657], [-1.564, 2.996, 22.906], [-2.199, 6.044, 23.034], [-3.238, 9.76, 23.233], [-4.33, 12.606, 23.155], [3.36, 7.5, 23.31], [1.214, 8.918, 24.003], [-3.735, 3.958, 23.979], [-4.041, 7.466, 24.323], [-5.66, 10.539, 24.214], [1.718, 5.5, 24.087]]}}], "notes_on_the_results": {"notes": ["at electron barriers under 0.17 eV the Fermi level is inside r²SCAN's own conduction band, whose electrons may hold the barrier up", "along (001) this ordered alloy is a stack of pure planes, and the search tried only three of each face's four endings, so which parent compound's layer meets the contact, and a surplus of up to a plane, may come from that limit or from only a slight preference", "the calculated gap is 0.2 to 0.4 eV narrower than the measured one"]}, "run_times": ["structure search with the learned potential PET-MAD, 4 runs (151 to 195 atoms): 778 to 1,166 s each on 16 vCPUs (AMD EPYC).", "r²SCAN relaxation in our DFT code, 3 runs (178 to 195 atoms): 171 to 476 s each on 60 vCPUs (AMD EPYC, Intel Xeon).", "r²SCAN single point in our DFT code (195 atoms): 646 s on 60 vCPUs (Intel Xeon).", "r²SCAN relaxation in our DFT code (151 atoms): 219 s on 16 vCPUs (AMD EPYC).", "r²SCAN single point in our DFT code, 3 runs (151 to 194 atoms): 148 to 231 s each on 60 vCPUs (AMD EPYC, Intel Xeon)."]}